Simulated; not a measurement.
{"formula": "Ti4O3N", "space_group": "Pm-3m", "property": "orbital make-up of the electronic states", "method": {"name": "r²SCAN, with Löwdin's projections of the states", "program": "our DFT code", "known_error": "In our tests on 61 crystals, our DFT code and VASP agreed within 0.05 eV on a centre and 1 point on a share nine times in ten, but another choice of orbitals often changes a share by 10 to 60% of itself, and typically moves a centre by 0.1 eV, or by 0.3 for an early metal's d and 0.7 for a metal's p."}, "notes": ["Our DFT code projects the states on free atoms' orbitals, made orthogonal by Löwdin's method, and our own script averages over energy, so counts and shares are approximate.", "A shell's centre is the mean energy of the middle 80% of its filled states, over all its element's atoms, and its marks are the means around their 10% and 90% points. Its count includes its share of the bonds, so a formally empty shell has one too.", "What a shell has below the lowest energy that is counted, as in the 2s bands of N, O and F, is left out, so its count can be short.", "Energies are from the Fermi level, and states are counted down to −12 eV. A shell may have gaps between its marks, so its centre is a mean and needn't be a level. Weight in a distant band can pull a mark far out, and the centre too.", "Densities of states are of both spins, and are converged to about 5%, except beside narrow peaks and in dips. Those at the Fermi level are averaged over about 0.1 eV, so beside a steep edge they take in its tail.", "The rest of the states lies in shells that aren't named, such as most elements' outer s, or in no orbital, as between the atoms. Most metals' empty p shells aren't projected on, so their neighbours' counts and shares take in part of that weight.", "The remaining notes are on the crystal's structure and ground state.", "Without a U, r²SCAN can turn an insulating oxide or halide with moments into a metal.", "r²SCAN can give a metal moments that are too large, or that the real one lacks, and can choose the wrong order."], "structure": {"cell": {"a": 4.262}, "sites": [["Ti", "1a", 0, 0, 0], ["Ti", "3c", 0, 0.5, 0.5], ["O", "3d", 0.5, 0, 0], ["N", "1b", 0.5, 0.5, 0.5]], "relaxed_in": "r²SCAN", "starting_structure": "an ordered model of a disordered alloy, made by putting other elements into a structure from the Materials Project or the Crystallography Open Database and relaxing it with the learned potential PET-OMat"}, "values": {"filled_shells": {"Ti 3d": {"electrons_per_atom": 2.6, "centre_eV": -3.3, "lower_mark_eV": -8.3, "upper_mark_eV": -0.2}, "O 2p": {"electrons_per_atom": 5.0, "centre_eV": -7.85, "lower_mark_eV": -9.0, "upper_mark_eV": -6.3}, "N 2p": {"electrons_per_atom": 4.3, "centre_eV": -5.67, "lower_mark_eV": -7.1, "upper_mark_eV": -4.2}}, "states_at_the_fermi_level_per_eV_per_atom": 0.58, "mean_states_per_eV_per_atom_in_ranges_from_the_fermi_level": {"−1.5 to 0 eV": 0.44, "−0.3 to 0 eV": 0.61, "0 to 0.3 eV": 0.56, "0 to 1.5 eV": 0.74}, "shares_at_the_fermi_level_percent": {"Ti 3d": 90, "O 2p": 6, "N 2p": 2, "the rest": 2}, "states_at_the_fermi_level_per_eV_per_atom_of_its_element": {"Ti 3d": 1.03, "O 2p": 0.097, "N 2p": 0.1}}, "ground_state": {"method": "r²SCAN", "program": "our DFT code", "energy_above_hull_meV_per_atom": 207, "magnetic_order": "ferrimagnetic"}, "notes_on_the_results": {"notes": ["Within 1.5 eV of the Fermi level the density of states, per eV and atom and averaged over about 0.1 eV, is highest (1.36) at the upper end of that range. Within 1.5 eV of the Fermi level it is lowest (0.25) at the lower end of that range."]}, "run_times": {"this_property": ["Our DFT code, r²SCAN single point with density of states (8 atoms, 8×8×8 k-mesh, 16×16×16 k-mesh for the density of states, spin-polarised): 11 s on 16 vCPUs (AMD EPYC)."]}}